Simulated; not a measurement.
{"formula": "Nd2Zr2O5S2", "space_group": "I4/mmm", "property": "relaxed structure and formation energy", "method": {"name": "r²SCAN", "program": "our DFT code", "known_error": "On compounds of trivalent lanthanides with 4f in the core in our tests, it missed measured volumes by 1.5% and five formation enthalpies by 0.1 eV per atom on average. Its competing phases and elements may have used any of our builds. Put on one zero, their energies agreed within 0.13 meV per atom in nine of ten, but about one magnetic run in fifty ended in another state."}, "notes": ["A learned potential took the relaxation's first steps, and DFT finished it. No distortion of lower symmetry was looked for, except any that an order of spins or orbitals brings, so the crystal may be unstable against one.", "The hull is built from a list of measured and predicted phases of these elements, in the same method. Most of those were relaxed by a learned potential and then loosely by DFT, which in a few left the potential's cell as it was.", "A label such as O1 counts that element's sites, in the structure's order.", "Our list of phases has no other structure of this formula, so none was compared.", "Nd is calculated as trivalent, with its 4f electrons held in the core, so their moment and levels are left out. Its PAW file is pslibrary's, regenerated with an added f projector that was set by agreement with VASP.", "Holding 4f in the core leaves false steps in formation energy from one lanthanide to the next. In our tests against measurement, and relative to La₂O₃, the sesquioxides in plain r²SCAN are bound too weakly by 0.4 eV for each Pr, 0.25 for Nd and 0.1 for Sm, and too strongly by up to 0.1 for Tb to Er and 0.2 for Tm. Gd's and Lu's, with 4f in the valence, are 0.15 and 0.2 too weak on that scale. The steps are smaller in alloys. The energy above the hull mostly cancels these steps. A frozen 4f shell overstates the lanthanides' contraction. In our r²SCAN tests against measured cells, insulators' volumes were typically 2% too large with Pr or Nd and 1 to 2% too small with Dy to Tm, against 0.5% too large with Y, La or Lu.", "The gap in r²SCAN is usually too narrow, but the 4f levels that are left out, above all Pr's and Tb's, can really lie inside a wide gap, and make the real one narrower still."], "values": {"formation_energy_eV_per_atom": -3.363, "energy_above_hull_meV_per_atom": 0, "band_gap_eV": 2.78, "gap_is_direct": true, "least_direct_gap_eV": 2.78, "density_g_per_cm3": 5.31, "volume_Å3_per_atom": 17.5, "magnetic_order_without_4f_moments": "none", "dimensions_of_bonding": 3, "is_polar": false, "nearest_neighbours_Å": {"Zr–O": 1.96, "Nd–O": 2.56, "Nd–S": 2.94}, "neighbours": {"Nd": "4 O at 2.56 Å and 5 S (4 at 2.94 and 1 at 2.96 Å)", "Zr": "5 O (1 at 1.96 and 4 at 2.08 Å) and 1 S at 3.00 Å [ZrO₅S octahedron, uneven bonds, angles 74 to 106°]", "O1": "2 Zr at 1.96 Å (180° apart)", "O2": "2 Zr at 2.08 Å (148° apart) and 2 Nd at 2.56 Å", "S": "5 Nd (4 at 2.94 and 1 at 2.96 Å) and 1 Zr at 3.00 Å"}, "shortest_distances_of_other_pairs_Å": {"Nd–Zr": 3.57, "Zr–Zr": 3.91, "Nd–Nd": 4.0}, "lowest_mixture_of_other_formulas": [{"formula": "ZrO2", "space_group": "P2_1/c", "share_of_atoms": 0.545, "formation_energy_eV_per_atom": -3.742, "structure_is_from": "the Materials Project"}, {"formula": "Nd2S3", "space_group": "Pnma", "share_of_atoms": 0.227, "formation_energy_eV_per_atom": -2.39, "structure_is_from": "the Materials Project"}, {"formula": "Nd2O2S", "space_group": "P-3m1", "share_of_atoms": 0.227, "formation_energy_eV_per_atom": -3.376, "structure_is_from": "the Materials Project"}], "energy_above_that_mixture_meV_per_atom": -12}, "structure": {"cell": {"a": 3.997, "c": 24.093}, "sites": [["Nd", "4e", 0, 0, 0.3286], ["Zr", "4e", 0, 0, 0.0812], ["O", "2a", 0, 0, 0], ["O", "8g", 0, 0.5, 0.1049], ["S", "4e", 0, 0, 0.2057]], "relaxed_in": "r²SCAN", "before_relaxation": {"source": "a calculated one from the Alexandria database", "space_group": "I4/mmm", "cell": {"a": 4.028, "c": 24.216}, "sites": [["Nd", "4e", 0, 0, 0.3277], ["Zr", "4e", 0, 0, 0.0818], ["O", "2a", 0, 0, 0], ["O", "8g", 0, 0.5, 0.106], ["S", "4e", 0, 0, 0.2062]]}}, "notes_on_the_results": {"notes": ["Through its 4 O and 5 S, Nd shares faces with 4 Nd and 4 Zr, edges with 4 Nd, and corners with 4 Nd and 1 Zr. Through its 5 O and 1 S, Zr shares faces with 4 Nd, and corners with 1 Nd and 5 Zr (Zr–O–Zr 148 to 180°).", "The formation energy is relative to double hcp Nd, ω-Zr (lower in r²SCAN than its usual form), O₂ molecules and orthorhombic S₈.", "No moments survive from a start with parallel spins.", "The band gap is direct, at the zone-boundary point k = (0, 0, 1). The valence bands are as high at Γ, to within 0.01 eV. Here k is in the reciprocal axes of the conventional cell."]}, "run_times": {"relaxation_and_ground_state": ["The learned potential PET-OMat, first guess at the structure, which DFT may not use (11 atoms): 6 s on 4 vCPUs (AMD EPYC).", "Our DFT code, r²SCAN single point, 2 runs (11 atoms): 7 s (200 k-points) and 11 s (49 k-points, spin-polarised) on 4 vCPUs.", "Our DFT code, r²SCAN relaxation (11 atoms, 49 k-points, 6 steps): 11 s on 4 vCPUs (AMD EPYC).", "Our DFT code, r²SCAN single point with band energies, 6 runs (11 atoms, 49 k-points): from 4 s (bands at 6 k-points) to 9 s (bands at 44 k-points) on 4 vCPUs (AMD EPYC), summing to 34 s.", "Together these used 4.6 vCPU-minutes."]}}